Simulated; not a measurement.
{"title": "HF splitting its H–F bond, from starts over ZrF and O, on bare monoclinic ZrO₂(001) (after 1 HF)", "sort": "a cation's further halogenation", "process": "chemical etching, by neutral molecules or atoms in a vacuum, with no ions, light or solvent", "equation": "*ZrF + HF(g) → *ZrF–F + H (on 1 O), where F99 is shared with Zr82", "notation": "A star marks an atom that is bound to the rest of the solid, a dot a dangling bond, and (g) one molecule or atom in the gas. A cation is written with every halogen that touches it, shared ones included, and without its other anions, so that isn't its valence.", "surface": "bare monoclinic ZrO₂(001). The surface had already been through *Zr + *O + HF(g) → *Zr–F + *O–H. Each earlier step gave the lowest such product that a search found, whatever its barrier.", "molecules": ["HF, hydrogen fluoride"], "series": [{"series": "A molecule parts over two of the surface's atoms (the etchant: HF; the proton's relay: none; the earlier steps: 1 × HF on one cation; the atoms to which its halves are drawn: a cation and O)", "what_changes": "the surface and its site", "here": "bare monoclinic ZrO₂(001); Zr and O"}, {"series": "A molecule parts over two of the surface's atoms (the etchant: HF; the proton's relay: none; the surface: bare monoclinic ZrO₂(001); the atoms to which its halves are drawn: Zr and O; the earlier steps' gas: HF)", "what_changes": "the number of earlier steps on that atom", "here": "1"}, {"series": "A molecule parts over two of the surface's atoms (the etchant: HX; the proton's relay: none; the surface: bare monoclinic ZrO₂(001); the earlier steps: 1 × HX on one Zr; the atoms to which its halves are drawn: Zr and O)", "what_changes": "the halogen X", "here": "F"}], "method": {"slab": "The slab was cut from the bulk crystal, with 4 trilayers, of which the lowest is held. Its back is bare and relaxed. For this record DFT relaxed all but the 24 held atoms of the slab's 98 (Zr₃₂HO₆₄F), in a periodic cell of 10.26 by 10.46 Å at 90° (1.07 nm²) that is 27.5 Å high. The cell's sides and the held atoms' places were set beforehand, with our DFT code, another plane-wave PAW code.", "dft": "Plane-wave PAW DFT in VASP 6.6.1, with a cutoff of 500 eV, the Γ point alone, Gaussian smearing of 0.01 eV and a dipole correction. Each gas is one molecule in a box, at the same cutoff. The PAW datasets are VASP's F_GW_new, H_GW, O_GW_new and Zr_sv_GW, whose projectors are applied in real space on slabs. Structures were converged on r²SCAN+rVV10's own forces, to 0.03 eV/Å unless a doubt says otherwise, by our optimiser, in which a learned potential only chooses the next point. Each energy is then a single point from a fresh start, with its total moment held at a whole number. Where a closed shell on a slab had orbitals that polarise easily, or a narrow gap, a start with opposed moments was tried too, and a triplet if that won, if the gap was narrow or, in r²SCAN+rVV10, if one atom had filled and empty levels close together. A molecule with a small gap was tried at other total moments. Other methods began from r²SCAN+rVV10's moments, and on a slab kept an open shell's total. The lowest state is given, and that search can miss a lower one. The values in HSE06-D3(BJ), rev-vdW-DF2 and RPBE are such single points on r²SCAN+rVV10's structures, and not those methods' own minima or saddles. RPBE has no dispersion term, so can put a state that dispersion binds, as it does a large adsorbed molecule, far too high. Short launches in RPBE start each run, seed its spins, and print the charges of r²SCAN+rVV10's orbitals, which they then hold still. Their energies and forces, of which VASP can warn, aren't used. HSE06's exact exchange is on VASP's coarser grid (PRECFOCK = Fast), which by an estimate puts about 1% of such cases off by 0.02 to 0.05 eV, or over 10% of a small value.", "search": "Paths were searched with the potential PET-MAD (PET-MAD-S 1.6, learned from r²SCAN without spin), with D3(BJ) added. From 6 choices of reacting atoms it relaxed 80 poses with the bonds half made, tried to climb from 16 of them to saddles, and drove the bonds from 10 other starts, and found 10 paths, repeats included. The choices were of these sorts: over two bonded atoms; over two atoms that aren't bonded. One of the lowest paths was then tried in DFT. A lower path, or another reaction altogether, may exist. Any barrier between the gas and the path's start wasn't searched for in DFT. Beside those counts, a second search from 40 new starts, with another learned potential, offered DFT two further paths.", "zero_point_terms": "They are harmonic, from the vibrations of 11 atoms at and around the reacting bonds, with all the others held. DFT's are from central differences of 0.03 Å, which soften the turning of an X–H, so that a free H₂'s or HF's reads up to about 200i cm⁻¹. "}, "known_errors": ["This sort of step hasn't been checked against measurements. Where 17 saddles from the same search were set against experiments, mostly for small molecules on silicon and metals, r²SCAN+rVV10's energy from the gas was off by 0.38 eV on average (70% of their mean size), and too low in 16. These checks, and any counts of repeated searches, are from calculations in our DFT code, another code. The quickest 26 of 28 steps that were searched afresh in both codes had the same sort of outcome, though in one a search found only a part of the path. Their r²SCAN+rVV10 barriers and other energies differed by a mean 0.018 eV (under 2%), and by at most 0.05 eV but for two reaction energies (0.13 and 0.28 eV), whose searches probably found different products. The other 2 weren't compared.", "In a random 44 steps with a whole barrier, a harder search from another seed moved that by a mean 0.04 eV (3%), and lowered no highest saddle by over 0.05 eV, but in two it found only a barrier 0.3 or 0.5 eV (5 or 48%) higher. Of eight with a partial or stray path, it lowered one by 1.05 eV (75% of those barriers' mean). Of 11 with no barrier, it gave a saddle in one. ", "Energies are electronic ones, extrapolated to no smearing, with no zero-point, thermal or entropy terms and no spin–orbit coupling. They hold for this slab and coverage, and the slab's size wasn't varied for this case.", "A surface that earlier steps prepared may not be in its lowest form. "], "reacting_bonds": {"mechanism_searched": "The molecule's F goes to Zr. Its H is drawn towards O, but may end elsewhere.", "site_and_mechanism": "over two atoms that aren't bonded", "bonds_to_form": ["Zr85–F99"], "bonds_to_break": ["F99–H100"], "pairs_that_the_search_drew_together": ["O90–H100"]}, "outcome": "No barrier was found along this path. DFT followed it downhill to the reacted state. It starts 0.17 eV below the reactants apart, with the gas's nearest atom 2.5 Å from one of the surface's. The gas can also stay whole, as the adsorbed complex, and the barrier from that is unknown.", "values": [{"quantity": "barrier from the path's start to its end", "definition": "No saddle was found, in r²SCAN+rVV10. The other methods didn't test that.", "eV": {"r²SCAN+rVV10": 0.0}}, {"quantity": "adsorption energy", "definition": "The energy of the adsorbed complex less that of the reactants apart. It's negative where the gas binds, before it reacts. Only places near the reacting sites were searched.", "eV": {"r²SCAN+rVV10": -0.86, "HSE06-D3(BJ)": -0.7, "rev-vdW-DF2": -0.72, "RPBE": -0.25}, "agreement": "The slab's 3 methods with dispersion agree on the sign, and span 0.16 eV, or 19% of r²SCAN+rVV10's value. RPBE, without dispersion, has the same sign as r²SCAN+rVV10.", "zero_point_term_to_add_eV": {"r²SCAN+rVV10": 0.05}}, {"quantity": "reaction energy", "definition": "The energy of the path's end less that of the reactants apart. It's negative where the step releases energy. The product is the minimum in which this path ends, and may not be the lowest.", "eV": {"r²SCAN+rVV10": -2.57, "HSE06-D3(BJ)": -2.46, "rev-vdW-DF2": -2.27, "RPBE": -1.63}, "agreement": "The slab's 3 methods with dispersion agree on the sign, and span 0.30 eV, or 12% of r²SCAN+rVV10's value. RPBE, without dispersion, has the same sign as r²SCAN+rVV10.", "zero_point_term_to_add_eV": {"r²SCAN+rVV10": 0.12}}], "notes": ["A separate search over sites and conformers found no product of this equation alone that lies more than 0.05 eV below this path's."], "states": {"about": "All of these are r²SCAN+rVV10's, unless a key names another method. An atom's number is its place in the cell, and a bonded neighbour is any atom within about 1.3 times the sum of the covalent radii, which at a saddle can be a mere contact. Energies count from the surface before the step, with any arriving gas far away. Stiff vibrations are the harmonic ones above 1300 cm⁻¹, of the atoms around the reacting bonds alone. A slab's gap and edges are those of the whole thin slab at its k-points, surface states and underside included, so they aren't the material's own. Where a molecule has no bound empty level, its LUMO is a state of its box. The dipole is the whole cell's, and is positive where its positive end is on top. Bader's charges are from VASP's smooth valence density, in basins that critic2 found, and in tests lay up to 0.23 e from those of our DFT code (about 6% of Si's, and 10% of H's). ", "in_order": [{"state": "the surface before the step", "is": "a minimum", "bonded_neighbours_Å": {"Zr85": "O93 1.93, O77 1.98, O74 2.07, O69 2.24, F97 1.97", "O90": "Zr82 1.99, Zr87 2.12"}, "bader_charges_e": {"Zr85": 2.62, "O90": -1.28}, "gap_eV": {"r²SCAN+rVV10": 3.95, "HSE06-D3(BJ)": 5.02}, "band_edges_from_the_vacuum_eV": {"r²SCAN+rVV10": {"highest_filled": -7.58, "lowest_empty": -3.63}, "HSE06-D3(BJ)": {"highest_filled": -8.31, "lowest_empty": -3.29}}, "dipole_e_Å": -0.16}, {"state": "the arriving gas", "is": "a molecule of HF", "lengths_Å": {"F99–H100": 0.92}, "stiff_vibrations_per_cm": [4055], "bonded_neighbours_Å": {"F99": "H100 0.92", "H100": "F99 0.92"}, "bader_charges_e": {"F99": -0.77, "H100": 0.77}, "homo_lumo_gap_eV": {"r²SCAN+rVV10": 9.72, "HSE06-D3(BJ)": 10.73}}, {"state": "the adsorbed complex", "is": "a minimum off the path, the lowest that was found with the gas whole, which may lie at another site", "energy_eV": -0.86, "lengths_Å": {"F99–H100": 1.03, "F99–Zr87": 2.3, "H100–O93": 1.44}, "stiff_vibrations_per_cm": [2175], "bonded_neighbours_Å": {"Zr87": "O95 2.05, O79 2.06, O90 2.17, O92 2.21, O76 2.22, O71 2.40, F99 2.30", "O93": "Zr85 1.98, Zr81 2.09", "F99": "H100 1.03, Zr87 2.30", "H100": "F99 1.03"}, "bader_charges_e": {"Zr87": 2.72, "O93": -1.29, "F99": -0.79, "H100": 0.74, "sum over the atoms from the gas": -0.05}, "gap_eV": {"r²SCAN+rVV10": 3.9, "HSE06-D3(BJ)": 4.97}, "dipole_e_Å": -0.18, "other_bonds_since_the_reactants": "Zr87–F99 formed"}, {"state": "the path's start", "is": "no minimum, but the point from which DFT's free relaxation began, as the potential's search placed it", "energy_eV": -0.17, "lengths_Å": {"Zr85–F99": 4.05, "F99–H100": 0.93, "O90–H100": 2.52}}, {"state": "the path's end", "is": "a minimum", "energy_eV": -2.57, "lengths_Å": {"Zr85–F99": 2.16, "F99–H100": 2.07, "O90–H100": 0.97}, "stiff_vibrations_per_cm": [3714], "bonded_neighbours_Å": {"Zr85": "O93 1.94, O77 2.06, O74 2.15, O69 2.29, F97 1.98, F99 2.16", "O90": "H100 0.97, Zr87 2.20, Zr82 2.32", "F99": "Zr82 2.14, Zr85 2.16", "H100": "O90 0.97"}, "bader_charges_e": {"Zr85": 2.68, "O90": -1.34, "F99": -0.77, "H100": 0.64, "sum over the atoms from the gas": -0.13}, "gap_eV": {"r²SCAN+rVV10": 3.99, "HSE06-D3(BJ)": 5.07}, "dipole_e_Å": -0.16, "other_bonds_since_the_reactants": "Zr82–F99 formed"}]}, "structures": {"about": "Positions in Å of the reacting groups and the atoms that hold them, with the vacuum along +z. The minima and saddles are r²SCAN+rVV10's. The slab is periodic in its plane, so two bonded atoms may be printed a cell apart.", "the path's start": "O69 2.80 1.38 13.40; O74 3.17 -1.17 14.07; O77 5.20 1.59 14.39; Zr82 1.61 -2.34 14.91; Zr85 3.79 0.46 15.19; Zr87 -1.27 0.22 15.14; O90 0.43 -0.96 15.74; O93 2.59 1.67 16.08; F97 4.85 -0.57 16.49; F99 1.87 -0.20 18.70; H100 1.26 -0.25 18.00", "the path's end": "O69 2.76 1.33 13.41; O74 3.31 -1.23 13.88; O77 5.15 1.57 14.37; Zr82 1.86 -2.49 14.86; Zr85 3.73 0.37 15.26; Zr87 -1.40 0.25 15.10; O90 0.26 -1.05 15.73; O93 2.56 1.68 16.07; F97 5.12 -0.03 16.60; F99 2.71 -1.20 16.34; H100 0.70 -0.76 16.54"}, "run_times": ["search for the lowest product with the learned potential PET-MAD and D3(BJ), 2 runs (98 to 100 atoms): 460 to 493 s each on 16 vCPUs (AMD EPYC).", "r²SCAN+rVV10 relaxation in VASP, with the learned potential PET-MAD choosing the steps, 7 runs (96 to 100 atoms): 232 to 1,801 s each on 32 vCPUs (AMD EPYC).", "r²SCAN+rVV10 single point in VASP, after a rough start in RPBE, 9 runs (96 to 100 atoms): 194 to 869 s each on 32 vCPUs (AMD EPYC, Intel Xeon).", "r²SCAN+rVV10 relaxation of a molecule in VASP, with the learned potential PET-MAD choosing the steps (2 atoms): 112 s on 8 vCPUs (AMD EPYC).", "r²SCAN+rVV10 single point of a molecule in VASP, after a rough start in RPBE (2 atoms): 94 s on 8 vCPUs (AMD EPYC).", "relaxations with the learned potential PET-MAD and D3(BJ) (98 atoms): 285 s on 8 vCPUs (AMD EPYC).", "search for the step's paths with the learned potential PET-MAD and D3(BJ) (100 atoms): 1,121 s on 16 vCPUs (AMD EPYC).", "starts for a second search with the learned potential PET-MAD and D3(BJ) (100 atoms): 343 s on 8 vCPUs (AMD EPYC).", "searches for saddles and their ends with a learned potential, and not DFT (100 atoms): 70 s on one shared H100.", "single points on a second search's paths with the learned potential PET-MAD and D3(BJ) (100 atoms): 159 s on 4 vCPUs (AMD EPYC).", "r²SCAN+rVV10 search for saddles and their ends in VASP, with the learned potential PET-MAD choosing the steps (100 atoms): 1,731 s on 32 vCPUs (AMD EPYC).", "rev-vdW-DF2 single point of a molecule in VASP, after a rough start in RPBE (2 atoms): 34 s on 8 vCPUs (AMD EPYC).", "RPBE single point of a molecule in VASP, after a rough start in RPBE (2 atoms): 20 s on 8 vCPUs (AMD EPYC).", "HSE06-D3(BJ) single point of a molecule in VASP, after a rough start in RPBE (2 atoms): 30 s on 8 vCPUs (AMD EPYC).", "rev-vdW-DF2 single point in VASP, after a rough start in RPBE, 3 runs (98 to 100 atoms): 188 to 239 s each on 16 vCPUs (AMD EPYC, Intel Xeon).", "RPBE single point in VASP, after a rough start in RPBE, 3 runs (98 to 100 atoms): 179 to 238 s each on 16 vCPUs (AMD EPYC, Intel Xeon).", "HSE06-D3(BJ) single point in VASP, after a rough start in RPBE, 3 runs (98 to 100 atoms): 645 to 824 s each on 32 vCPUs (AMD EPYC, Intel Xeon).", "r²SCAN+rVV10 force constants by finite differences in VASP, 3 runs (98 to 100 atoms): 5,569 to 7,448 s each on 32 vCPUs (AMD EPYC).", "r²SCAN+rVV10 force constants by finite differences in VASP (2 atoms): 263 s on 8 vCPUs (AMD EPYC)."]}